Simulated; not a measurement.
{"formula": "MgFeGe2O6", "space_group": "P2_1/c", "property": "electric field gradients and quadrupole couplings", "method": {"name": "r²SCAN+U (U = 2.5 eV on Fe)", "program": "dft", "known_error": "In our tests on 74 crystals, none a known magnet or with a U, 83 quadrupole couplings lay typically 10% from the measured ones, but small ones can be far off, and in four salts with nearly degenerate d orbitals Fe's Mössbauer splittings were mostly 1.6 to 3 times too large."}, "notes": ["The gradients are for atoms at rest. Vzz is the tensor's principal value of largest size. A coupling is the size of eQVzz/h, for the isotope's tabulated quadrupole moment Q (Stone, IAEA, INDC(NDS)-0833, 2021). A site's number counts its element's sites in the structure's order.", "The gradients are those of the magnetic state, whose order, uneven filling of the orbitals or slight distortion can give a site a gradient or an asymmetry that the structure's symmetry forbids. Where it makes a site's atoms differ, the largest is given. An NQR line leaves out the hyperfine field of that order, which would split it.", "The remaining notes are on the crystal's structure and ground state.", "In our tests on oxides, the gap in r²SCAN with a U missed measured ones by 0.5 eV on average, and was about as often too wide as too narrow.", "r²SCAN+U can choose the wrong magnetic order, or give one to a crystal that really has none."], "caution": "Some of these results are doubtful; see the notes after them.", "values": {"sites": {"Mg": {"Vzz_1e21_V_per_m2": -1.97, "asymmetry": 0.11, "Vzz_axis": "towards a neighbouring O", "isotope": "25Mg", "quadrupole_coupling_size_MHz": 9.48, "highest_NQR_line_MHz": 2.84}, "Fe": {"Vzz_1e21_V_per_m2": 18.1, "asymmetry": 0.04}, "Ge1": {"Vzz_1e21_V_per_m2": -11.1, "asymmetry": 0.21, "isotope": "73Ge", "quadrupole_coupling_size_MHz": 52.6, "highest_NQR_line_MHz": 8.74}, "Ge2": {"Vzz_1e21_V_per_m2": -9.0, "asymmetry": 0.79, "isotope": "73Ge", "quadrupole_coupling_size_MHz": 42.7, "highest_NQR_line_MHz": 6.74}, "O1": {"Vzz_1e21_V_per_m2": -11.0, "asymmetry": 0.95, "isotope": "17O", "quadrupole_coupling_size_MHz": 6.83, "highest_NQR_line_MHz": 1.82}, "O2": {"Vzz_1e21_V_per_m2": 9.14, "asymmetry": 0.17, "isotope": "17O", "quadrupole_coupling_size_MHz": 5.66, "highest_NQR_line_MHz": 1.69}, "O3": {"Vzz_1e21_V_per_m2": 10.2, "asymmetry": 0.42, "isotope": "17O", "quadrupole_coupling_size_MHz": 6.34, "highest_NQR_line_MHz": 1.84}, "O4": {"Vzz_1e21_V_per_m2": 9.63, "asymmetry": 0.18, "isotope": "17O", "quadrupole_coupling_size_MHz": 5.96, "highest_NQR_line_MHz": 1.78}, "O5": {"Vzz_1e21_V_per_m2": 10.5, "asymmetry": 0.25, "isotope": "17O", "quadrupole_coupling_size_MHz": 6.52, "highest_NQR_line_MHz": 1.93}, "O6": {"Vzz_1e21_V_per_m2": -10.0, "asymmetry": 0.91, "isotope": "17O", "quadrupole_coupling_size_MHz": 6.21, "highest_NQR_line_MHz": 1.67}}}, "structure": {"cell": {"a": 9.825, "b": 9.044, "c": 5.387, "beta": 104.83}, "sites": [["Mg", "4e", 0.2417, 0.0117, 0.4477], ["Fe", "4e", 0.2469, 0.6565, 0.4548], ["Ge", "4e", 0.0567, 0.1624, 0.8282], ["Ge", "4e", 0.456, 0.1565, 0.2569], ["O", "4e", 0.1104, 0.1769, 0.175], ["O", "4e", 0.1271, 0.6624, 0.7505], ["O", "4e", 0.1401, 0.0179, 0.7249], ["O", "4e", 0.362, 0.6535, 0.1698], ["O", "4e", 0.3681, 0.509, 0.6979], ["O", "4e", 0.3862, 0.2071, 0.5224]], "relaxed_in": "r²SCAN+U (U = 2.5 eV on Fe)", "starting_structure": "a calculated one from the Materials Project"}, "ground_state": {"method": "r²SCAN+U", "program": "dft", "energy_above_hull_meV_per_atom": 18, "magnetic_order": "antiferromagnetic"}, "notes_on_the_results": {"notes": ["Among the atoms of Mg, Vzz lies along 2 different directions.", "Where the asymmetry is near 1, Vzz's sign and axis say little.", "The remaining notes are on the crystal's structure and ground state.", "Another structure of this formula, one from the Materials Project in space group C2/c, lies 9 meV per atom below the crystal.", "The electrons with a U may settle in several states, and this is the lowest that a search found in this cell."]}, "run_times": {"this_property": ["r²SCAN+U single point with electric field gradients (40 atoms, 84 k-points, spin-polarised): 2.5 min on 16 vCPUs (Intel Xeon)."]}}